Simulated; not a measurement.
{"series": "The ions of TaOₙCl, in the gas", "what_changes": "the number of O ligands, n", "about": "These values are gathered from the members' own records, and the series may have further members that aren't given here. A pair of members is compared in the methods that have both. The methods disagree on it if two put it in opposite orders, each by more than any stated margin, and it's otherwise too close to tell if one is within that margin. Signs are counted likewise. A percentage is null where the mean size is within the margin. Agreement between methods doesn't show that they're right.", "quantities": [{"quantity": "the vertical ionisation energy, in eV", "methods_and_checks": ["Single points in PySCF, in a triple-zeta basis with diffuse functions (quadruple zeta for CCSD(T)), on ωB97X-D3(BJ) structures, with a shared spin–orbit shift and, unless the value is vertical, zero-point energy. A member may never have been made. The check that follows covers only the members that are marked as within it. On 24 measured vertical ionisation energies of transition metals' compounds (d⁰ and d¹⁰ halides and oxides, metallocenes and two carbonyls), ωB97M-V is off by a mean of 0.22 eV (2.3%), which passes the limit of 5% that was set beforehand, as do its trends."], "members": [{"member": "TaCl", "note": "The methods disagree on the spin of TaCl: the quintet is lower in PBE0-D3(BJ) and r²SCAN-D4, by up to 0.22 eV. The relaxed TaCl is taken as the triplet in every method. The spin–orbit shift, which is only rough for a transition metal's ions, is 0.34 eV for this value. Its own record has more doubts.", "ωB97M-V": 7.68, "PBE0-D3(BJ)": 7.36, "r²SCAN-D4": 7.24, "B2GP-PLYP-D3(BJ)": 7.49, "CCSD(T)": 7.63}, {"member": "TaOCl", "note": "The methods disagree on the spin of TaOCl: the triplet is lower in PBE0-D3(BJ), by up to 0.03 eV. The relaxed TaOCl is taken as the singlet in every method. In ωB97M-V, TaOCl is a mixture of spins (⟨S²⟩ is 0.64, against 0.00 for a pure singlet), and no energy is corrected for that. Its own record has more doubts.", "ωB97M-V": 8.07, "PBE0-D3(BJ)": 8.0, "r²SCAN-D4": 7.98, "B2GP-PLYP-D3(BJ)": 7.88, "CCSD(T)": 7.95}, {"member": "TaO2Cl", "note": "In the reference determinant of B2GP-PLYP-D3(BJ), TaO2Cl⁺ at the neutral's structure is a mixture of spins (⟨S²⟩ is 0.90, against 0.75 for a pure doublet), which makes B2GP-PLYP-D3(BJ) less sure.", "ωB97M-V": 10.82, "PBE0-D3(BJ)": 10.62, "r²SCAN-D4": 10.51, "B2GP-PLYP-D3(BJ)": 11.08, "CCSD(T)": 10.87}], "agreement": {"margin": 0.05, "all methods": {"on_each_member's_sign": {"agree": 3, "disagree": 0}, "on_each_pair's_order": {"agree": 3, "disagree": 0}}, "PBE0-D3(BJ) against ωB97M-V": {"on_each_member's_sign": {"agree": 3, "disagree": 0}, "on_each_pair's_order": {"agree": 3, "disagree": 0}, "mean_difference": -0.197, "mean_absolute_difference_as_percent_of_the_mean_size": 2.2, "mean_absolute_difference_in_changes_between_members_as_percent_of_their_mean_size": 8.0}, "r²SCAN-D4 against ωB97M-V": {"on_each_member's_sign": {"agree": 3, "disagree": 0}, "on_each_pair's_order": {"agree": 3, "disagree": 0}, "mean_difference": -0.28, "mean_absolute_difference_as_percent_of_the_mean_size": 3.2, "mean_absolute_difference_in_changes_between_members_as_percent_of_their_mean_size": 11.1}, "B2GP-PLYP-D3(BJ) against ωB97M-V": {"on_each_member's_sign": {"agree": 3, "disagree": 0}, "on_each_pair's_order": {"agree": 3, "disagree": 0}, "mean_difference": -0.04, "mean_absolute_difference_as_percent_of_the_mean_size": 2.4, "mean_absolute_difference_in_changes_between_members_as_percent_of_their_mean_size": 14.3}, "CCSD(T) against ωB97M-V": {"on_each_member's_sign": {"agree": 3, "disagree": 0}, "on_each_pair's_order": {"agree": 3, "disagree": 0}, "mean_difference": -0.04, "mean_absolute_difference_as_percent_of_the_mean_size": 0.8, "mean_absolute_difference_in_changes_between_members_as_percent_of_their_mean_size": 5.4}}}, {"quantity": "the adiabatic ionisation energy, in eV", "methods_and_checks": ["Single points in PySCF, in a triple-zeta basis with diffuse functions (quadruple zeta for CCSD(T)), on ωB97X-D3(BJ) structures, with a shared spin–orbit shift and, unless the value is vertical, zero-point energy. A member may never have been made. Each ion has the lowest form that any start reached. Other isomers weren't searched for, and may lie lower. The check that follows covers only the members that are marked as within it. On 23 measured adiabatic ionisation energies of transition metals' compounds (small oxides, carbonyls, Cp compounds and three monofluorides), ωB97M-V is off by a mean of 0.22 eV (2.9%), which passes the limit of 5% that was set beforehand, as do its trends."], "members": [{"member": "TaCl", "note": "The methods disagree on the spin of TaCl: the quintet is lower in PBE0-D3(BJ) and r²SCAN-D4, by up to 0.22 eV. The relaxed TaCl is taken as the triplet in every method. The spin–orbit shift, which is only rough for a transition metal's ions, is 0.35 eV for this value. Its own record has more doubts.", "ωB97M-V": 7.61, "PBE0-D3(BJ)": 7.27, "r²SCAN-D4": 7.16, "B2GP-PLYP-D3(BJ)": 7.42, "CCSD(T)": 7.55}, {"member": "TaOCl", "note": "The methods disagree on the spin of TaOCl: the triplet is lower in PBE0-D3(BJ), by up to 0.03 eV. The relaxed TaOCl is taken as the singlet in every method. In ωB97M-V, TaOCl is a mixture of spins (⟨S²⟩ is 0.64, against 0.00 for a pure singlet), and no energy is corrected for that. Its own record has more doubts.", "ωB97M-V": 7.93, "PBE0-D3(BJ)": 7.83, "r²SCAN-D4": 7.83, "B2GP-PLYP-D3(BJ)": 7.76, "CCSD(T)": 7.85}, {"member": "TaO2Cl", "ωB97M-V": 10.49, "PBE0-D3(BJ)": 10.33, "r²SCAN-D4": 10.25, "B2GP-PLYP-D3(BJ)": 10.63, "CCSD(T)": 10.55}], "agreement": {"margin": 0.05, "all methods": {"on_each_member's_sign": {"agree": 3, "disagree": 0}, "on_each_pair's_order": {"agree": 3, "disagree": 0}}, "PBE0-D3(BJ) against ωB97M-V": {"on_each_member's_sign": {"agree": 3, "disagree": 0}, "on_each_pair's_order": {"agree": 3, "disagree": 0}, "mean_difference": -0.2, "mean_absolute_difference_as_percent_of_the_mean_size": 2.3, "mean_absolute_difference_in_changes_between_members_as_percent_of_their_mean_size": 8.3}, "r²SCAN-D4 against ωB97M-V": {"on_each_member's_sign": {"agree": 3, "disagree": 0}, "on_each_pair's_order": {"agree": 3, "disagree": 0}, "mean_difference": -0.263, "mean_absolute_difference_as_percent_of_the_mean_size": 3.0, "mean_absolute_difference_in_changes_between_members_as_percent_of_their_mean_size": 12.2}, "B2GP-PLYP-D3(BJ) against ωB97M-V": {"on_each_member's_sign": {"agree": 3, "disagree": 0}, "on_each_pair's_order": {"agree": 3, "disagree": 0}, "mean_difference": -0.0733, "mean_absolute_difference_as_percent_of_the_mean_size": 1.9, "mean_absolute_difference_in_changes_between_members_as_percent_of_their_mean_size": 11.5}, "CCSD(T) against ωB97M-V": {"on_each_member's_sign": {"agree": 3, "disagree": 0}, "on_each_pair's_order": {"agree": 3, "disagree": 0}, "mean_difference": -0.0267, "mean_absolute_difference_as_percent_of_the_mean_size": 0.8, "mean_absolute_difference_in_changes_between_members_as_percent_of_their_mean_size": 4.9}}}, {"quantity": "the adiabatic electron affinity, in eV", "methods_and_checks": ["Single points in PySCF, in a triple-zeta basis with diffuse functions (quadruple zeta for CCSD(T)), on ωB97X-D3(BJ) structures, with a shared spin–orbit shift and, unless the value is vertical, zero-point energy. A member may never have been made. Each ion has the lowest form that any start reached. Other isomers weren't searched for, and may lie lower. The check that follows covers only the members that are marked as within it. On 36 measured adiabatic electron affinities of transition metals' compounds (mostly oxides and carbonyls, with only two halides), ωB97M-V is off by a mean of 0.20 eV (9.8%), which passes the limit of 12% that was set beforehand, as do its trends."], "members": [{"member": "TaCl", "note": "The methods disagree on the spin of TaCl: the quintet is lower in PBE0-D3(BJ) and r²SCAN-D4, by up to 0.22 eV. The relaxed TaCl is taken as the triplet in every method. In the reference determinant of B2GP-PLYP-D3(BJ), TaCl is a mixture of spins (⟨S²⟩ is 2.36, against 2.00 for a pure triplet), which makes B2GP-PLYP-D3(BJ) less sure.", "ωB97M-V": 1.12, "PBE0-D3(BJ)": 1.23, "r²SCAN-D4": 1.26, "B2GP-PLYP-D3(BJ)": 1.16, "CCSD(T)": 1.15}, {"member": "TaOCl", "note": "The methods disagree on the spin of TaOCl: the triplet is lower in PBE0-D3(BJ), by up to 0.03 eV. The relaxed TaOCl is taken as the singlet in every method. In ωB97M-V, TaOCl is a mixture of spins (⟨S²⟩ is 0.64, against 0.00 for a pure singlet), and no energy is corrected for that. Its own record has more doubts.", "ωB97M-V": 1.77, "PBE0-D3(BJ)": 1.65, "r²SCAN-D4": 1.65, "B2GP-PLYP-D3(BJ)": 1.72, "CCSD(T)": 1.81}, {"member": "TaO2Cl", "ωB97M-V": 2.77, "PBE0-D3(BJ)": 2.75, "r²SCAN-D4": 2.76, "B2GP-PLYP-D3(BJ)": 2.68, "CCSD(T)": 2.76}], "agreement": {"margin": 0.05, "all methods": {"on_each_member's_sign": {"agree": 3, "disagree": 0}, "on_each_pair's_order": {"agree": 3, "disagree": 0}}, "PBE0-D3(BJ) against ωB97M-V": {"on_each_member's_sign": {"agree": 3, "disagree": 0}, "on_each_pair's_order": {"agree": 3, "disagree": 0}, "mean_difference": -0.01, "mean_absolute_difference_as_percent_of_the_mean_size": 4.4, "mean_absolute_difference_in_changes_between_members_as_percent_of_their_mean_size": 13.9}, "r²SCAN-D4 against ωB97M-V": {"on_each_member's_sign": {"agree": 3, "disagree": 0}, "on_each_pair's_order": {"agree": 3, "disagree": 0}, "mean_difference": 0.00333, "mean_absolute_difference_as_percent_of_the_mean_size": 4.8, "mean_absolute_difference_in_changes_between_members_as_percent_of_their_mean_size": 15.8}, "B2GP-PLYP-D3(BJ) against ωB97M-V": {"on_each_member's_sign": {"agree": 3, "disagree": 0}, "on_each_pair's_order": {"agree": 3, "disagree": 0}, "mean_difference": -0.0333, "mean_absolute_difference_as_percent_of_the_mean_size": 3.2, "mean_absolute_difference_in_changes_between_members_as_percent_of_their_mean_size": 7.9}, "CCSD(T) against ωB97M-V": {"on_each_member's_sign": {"agree": 3, "disagree": 0}, "on_each_pair's_order": {"agree": 3, "disagree": 0}, "mean_difference": 0.02, "mean_absolute_difference_as_percent_of_the_mean_size": 1.4, "mean_absolute_difference_in_changes_between_members_as_percent_of_their_mean_size": 3.0}}}, {"quantity": "the peak of the total cross section for ionisation by electrons, in Å²", "methods_and_checks": ["The binary-encounter-Bethe (BEB) model, on PySCF's Hartree–Fock orbitals with its threshold moved to DFT's ionisation energy, or on G₀W₀'s levels from ωB97X-D3(BJ). Both have core potentials beyond Ne. On 1 measured peak cross section of a transition metal's compound, BEB on Hartree–Fock's levels is off by 0.30 Å² (2.0%), but that is too few to judge."], "members": [{"member": "TaCl", "note": "The methods disagree on the spin of TaCl: the quintet is lower in PBE0-D3(BJ) and r²SCAN-D4, by up to 0.22 eV. The relaxed TaCl is taken as the triplet in every method. In the reference determinant of B2GP-PLYP-D3(BJ), TaCl is a mixture of spins (⟨S²⟩ is 2.36, against 2.00 for a pure triplet), which makes B2GP-PLYP-D3(BJ) less sure.", "BEB on Hartree–Fock's levels": 8.63, "BEB on G₀W₀'s levels": 10.4}, {"member": "TaOCl", "note": "The methods disagree on the spin of TaOCl: the triplet is lower in PBE0-D3(BJ), by up to 0.03 eV. The relaxed TaOCl is taken as the singlet in every method. In ωB97M-V, TaOCl is a mixture of spins (⟨S²⟩ is 0.64, against 0.00 for a pure singlet), and no energy is corrected for that. Its own record has more doubts.", "BEB on Hartree–Fock's levels": 9.14, "BEB on G₀W₀'s levels": 10.1}, {"member": "TaO2Cl", "BEB on Hartree–Fock's levels": 9.56, "BEB on G₀W₀'s levels": 11.0}], "agreement": {"BEB on G₀W₀'s levels against BEB on Hartree–Fock's levels": {"on_each_member's_sign": {"agree": 3, "disagree": 0}, "on_each_pair's_order": {"agree": 2, "disagree": 1}, "mean_difference": 1.39, "mean_absolute_difference_as_percent_of_the_mean_size": 15.3, "mean_absolute_difference_in_changes_between_members_as_percent_of_their_mean_size": 87.1}}}, {"quantity": "the mean static electronic polarisability, in Å³", "methods_and_checks": ["ωB97M-V without its VV10 term, in PySCF, with all electrons in x2c-TZVPPall and diffuse functions. The polarisability is the electronic part alone, from the dipole in small static fields. The check that follows covers only the members that are marked as within it. On 16 measured polarisabilities (of hydrides, halides, three metallocenes and OsO4), ωB97M-V is off by a mean of 0.31 Å³ (3.6%), which passes the limit of 6% that was set beforehand, as do its trends."], "members": [{"member": "TaCl", "note": "The methods disagree on the spin of TaCl: the quintet is lower in PBE0-D3(BJ) and r²SCAN-D4, by up to 0.22 eV. The relaxed TaCl is taken as the triplet in every method. In the reference determinant of B2GP-PLYP-D3(BJ), TaCl is a mixture of spins (⟨S²⟩ is 2.36, against 2.00 for a pure triplet), which makes B2GP-PLYP-D3(BJ) less sure.", "ωB97M-V": 13.2}, {"member": "TaOCl", "note": "The methods disagree on the spin of TaOCl: the triplet is lower in PBE0-D3(BJ), by up to 0.03 eV. The relaxed TaOCl is taken as the singlet in every method. In ωB97M-V, TaOCl is a mixture of spins (⟨S²⟩ is 0.64, against 0.00 for a pure singlet), and no energy is corrected for that. Its own record has more doubts.", "ωB97M-V": 10.9}, {"member": "TaO2Cl", "ωB97M-V": 8.19}]}]}